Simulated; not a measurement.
{"material": "amorphous SiO₂/largely crystalline HfO₂ with an oxide layer of 75% Ti and 25% Mo", "family": "dipole layers between amorphous silica and largely crystalline hafnia", "design": {"dopant": "Ti", "codopant": "Mo", "share": 25}, "added_cations_1e14_per_cm2": {"Mo": 1.81, "Ti": 5.44}, "method": "Learned potentials made this structure. NEP89 quenched the two films, and PET-MAD relaxed them, and then, with every mass set to 25 u, melted the middle of the stack at 5000 K, held it at 3200 K for 4.5 ps, cooled it to 1400 K in 9 ps and then to 100 K, and relaxed it. r²SCAN at 500 eV (PAW, Γ point, dipole correction) then relaxed it for up to 12 steps, towards 0.12 eV/Å. Atoms tagged 0 stayed where the potentials put them, and those tagged 2 moved as one body. The undoped stacks' and crystalline oxides' values were calculated beforehand in the DFT code, with the same PAW files. A threshold shift is the vacuum step of a blank, which is the same stack with a layer of HfO₂, less this stack's.", "check_against_measurements": "This method missed its check: for six elements, differences between mean shifts were 0.32 V off, where 0.25 was allowed and predicting no change gives 0.44. That supports a large change's direction, and not its size. The other quantities are unchecked. No measured shift was compared for Mo. Measured with Ti alone, in other stacks: about +0.25 V for 1 nm of its oxide (Maeng et al., Applied Physics Letters 96, 082905, 2010).", "limits": "There is no silicon channel, gate metal or fixed charge, and the layer was put at the interface by hand. The potentials have no explicit long-range electrostatics. PET-MAD's energies favour large dipoles more than r²SCAN's do, so it probably exaggerates differences between layers. The slab's free faces can set its gap. The melt's height is fixed by an assumed volume for each oxide, which the added thickness mostly repeats.", "note": "This is one small glass. Its step scatters from glass to glass by 0.6 to 1.2 V, depending on the layer, so only the mean of many is a prediction. A state's shares are as the DFT code divides it among the atoms, and another division would give other shares.", "zero_of_the_shifts": "The blank only adds HfO₂ to HfO₂, which should shift nothing, yet its vacuum step lies 0.26 ± 0.05 V from that of the stack with no layer, for an unknown cause. So the zero of these shifts is unsure by about that much, and those from the blank were mostly more negative than the measured ones. This layer's mean shift is negative from the blank and positive from the stack with no layer, so the calculation doesn't show which way it moves a threshold.", "threshold_shift_of_all_cells_V": {"mean": -0.128, "standard_error": 0.061, "cells": 125, "mean_from_the_stack_with_no_layer": 0.131}, "r2SCAN": {"vacuum_step_hafnia_less_silica_eV": -1.42, "slab_gap_eV": 2.722, "highest_filled_state_shares": {"Si": 0.01, "O": 0.95, "Hf": 0.01, "Ti": 0.03, "Mo": 0.0}, "lowest_empty_state_shares": {"Si": 0.01, "O": 0.36, "Hf": 0.0, "Ti": 0.1, "Mo": 0.52}, "threshold_shift_V": -0.06, "largest_force_left_eV_per_angstrom": 0.088, "dopants": {"Mo": {"effective_coordination_number": 3.98, "oxygen_bond_angstrom": 1.795, "share_of_its_oxygens_on_Si": 0.22, "share_of_its_oxygens_on_Hf": 0.11}, "Ti": {"effective_coordination_number": 4.04, "oxygen_bond_angstrom": 1.842, "share_of_its_oxygens_on_Si": 0.36, "share_of_its_oxygens_on_Hf": 0.41}}, "Si_O_Si_bridges": 43, "oxygens_on_one_Si": 10, "O_O_bonds": 0}, "structure_from_the_learned_potentials": {"cell_angstrom": [10.5, 10.5, 29.0], "elements": "Si O Si O O O O O O Si O O Si O O O Si O O O Si O O O Si O O O O O Si O Si Si Si Si Si Si O O O O O Si Si O O O Si O O Si O Si Si O O Si O Si O O O O Si O O O O O Si O O Hf O O O O O O O O Hf Hf O Hf O O Hf O O O O O O O O O Hf Hf Hf Hf Hf Hf Hf O Hf O O O O O Hf Hf Hf Hf O O O Hf O O O Hf O O O Hf O O O O O Hf Hf O O O O Hf O Hf O O Ti O O O O O Ti Ti O Mo O O O O O Ti O Ti O O O O Ti O Mo O", "tags": "00101001100001000111111100000101000011100011011011010110011001000110111021122122111211212121211222121211122111121121221122221122221212211212122111111111111111111111111111", "positions_angstrom": [[4.132, 8.754, 5.744], [2.688, 8.373, 5.042], [0.582, 9.685, 11.892], [7.721, 10.191, 6.105], [3.999, 2.308, 15.799], [3.812, 10.216, 6.352], [1.936, 1.716, 5.862], [3.678, 3.529, 9.622], [4.419, 9.438, 11.756], [5.612, 3.394, 6.456], [0.353, 2.418, 7.952], [10.269, 0.332, 6.458], [8.254, 7.881, 8.28], [9.522, 2.697, 10.172], [8.756, 3.938, 7.714], [3.432, 5.638, 8.162], [9.342, 2.672, 8.546], [1.55, 2.16, 10.371], [6.15, 4.701, 16.317], [5.866, 3.44, 10.982], [4.124, 8.062, 11.019], [6.508, 4.059, 13.725], [4.483, 6.611, 14.832], [1.551, 6.226, 9.909], [0.407, 1.832, 6.414], [3.043, 1.366, 8.132], [9.001, 9.326, 8.262], [4.945, 4.82, 6.033], [0.233, 7.231, 5.364], [0.562, 8.263, 11.097], [9.237, 6.753, 5.802], [3.445, 8.001, 9.554], [8.638, 3.799, 6.088], [2.546, 6.866, 8.787], [3.883, 5.871, 6.607], [1.753, 7.31, 5.89], [1.299, 6.861, 11.389], [3.592, 0.317, 11.818], [3.931, 1.094, 10.466], [9.83, 2.774, 5.587], [2.514, 5.866, 5.712], [5.71, 3.415, 8.06], [0.207, 2.21, 12.708], [0.23, 1.712, 14.297], [7.04, 8.724, 5.886], [2.068, 10.314, 11.847], [0.543, 3.208, 18.088], [8.46, 1.379, 8.068], [5.247, 3.946, 9.524], [10.197, 0.283, 11.076], [4.424, 7.41, 6.632], [6.652, 6.445, 10.409], [5.634, 8.903, 5.082], [7.064, 4.947, 14.985], [0.121, 1.87, 11.105], [9.16, 6.843, 7.425], [8.917, 5.226, 5.374], [2.977, 2.066, 9.603], [7.87, 7.242, 9.706], [3.354, 1.25, 6.563], [6.888, 8.104, 7.408], [9.378, 0.938, 14.736], [7.098, 3.296, 5.791], [4.581, 2.198, 6.052], [8.854, 0.055, 7.218], [1.523, 0.822, 14.758], [5.59, 7.47, 11.026], [1.863, 7.658, 7.509], [5.782, 5.491, 9.427], [2.941, 7.218, 11.918], [6.054, 4.484, 12.237], [8.114, 7.74, 5.139], [9.22, 1.58, 23.903], [6.906, 1.37, 18.392], [5.427, 5.068, 20.011], [6.411, 1.578, 23.954], [9.221, 5.083, 23.901], [5.712, 10.253, 18.227], [1.481, 3.329, 22.142], [3.976, 8.579, 23.905], [5.394, 8.53, 20.045], [0.115, 8.421, 19.628], [1.691, 8.82, 18.394], [0.015, 10.327, 23.53], [8.171, 1.714, 20.09], [4.403, 3.263, 19.931], [3.971, 1.585, 23.899], [2.892, 4.99, 20.164], [7.849, 1.58, 22.431], [2.91, 1.586, 20.361], [4.012, 6.828, 21.945], [7.768, 9.443, 14.026], [9.227, 8.581, 23.904], [1.93, 7.302, 14.381], [7.441, 8.461, 16.547], [3.968, 5.083, 23.905], [6.41, 5.078, 23.955], [4.006, 3.336, 21.945], [6.84, 5.15, 18.505], [5.265, 6.83, 23.53], [6.904, 8.532, 18.516], [2.6, 5.081, 22.429], [9.564, 3.412, 19.773], [9.43, 6.803, 19.885], [4.195, 6.846, 19.772], [6.731, 3.33, 22.141], [0.018, 6.83, 23.526], [1.066, 8.762, 16.502], [8.13, 8.558, 20.292], [0.197, 1.708, 20.173], [8.194, 6.721, 18.35], [9.257, 3.328, 21.947], [1.918, 4.967, 18.245], [1.672, 1.578, 18.768], [7.848, 5.08, 22.43], [4.344, 10.275, 19.831], [9.26, 10.328, 21.946], [1.162, 5.08, 23.952], [8.211, 10.272, 18.397], [9.549, 10.368, 19.814], [1.161, 1.579, 23.958], [6.418, 8.581, 23.956], [6.735, 10.329, 22.138], [5.261, 3.33, 23.528], [0.268, 9.375, 13.428], [9.756, 7.156, 14.805], [6.736, 6.831, 22.144], [5.268, 10.328, 23.529], [1.484, 10.33, 22.142], [4.011, 10.326, 21.947], [0.453, 0.043, 18.356], [9.261, 6.831, 21.944], [0.177, 5.251, 19.558], [2.604, 8.581, 22.43], [2.597, 1.58, 22.431], [2.968, 10.444, 18.314], [3.14, 3.111, 18.314], [1.487, 6.832, 22.136], [2.558, 6.933, 18.427], [0.011, 3.328, 23.53], [3.275, 9.512, 14.921], [7.853, 8.58, 22.432], [1.168, 8.578, 23.953], [2.88, 8.658, 20.271], [3.964, 0.709, 14.823], [7.068, 6.488, 14.508], [0.528, 5.373, 16.515], [7.175, 1.632, 13.401], [0.252, 3.035, 15.246], [8.499, 3.708, 18.041], [1.492, 9.352, 14.882], [4.495, 3.684, 16.774], [8.58, 4.545, 15.396], [3.413, 6.08, 13.677], [7.338, 1.577, 16.394], [5.745, 3.254, 18.258], [2.444, 4.803, 14.325], [5.46, 1.513, 20.033], [8.125, 5.004, 20.295], [0.596, 6.096, 14.525], [3.97, 1.213, 13.083], [9.877, 3.94, 16.536], [3.374, 5.029, 16.833], [5.634, 6.821, 18.256], [0.699, 5.932, 12.542], [7.152, 5.556, 11.663], [8.031, 7.942, 15.0], [4.568, 5.185, 12.476], [7.466, 0.676, 14.738], [5.649, 0.185, 15.057]]}, "structure_after_r2SCAN": {"cell_angstrom": [10.5, 10.5, 29.0], "elements": "Si O Si O O O O O O Si O O Si O O O Si O O O Si O O O Si O O O O O Si O Si Si Si Si Si Si O O O O O Si Si O O O Si O O Si O Si Si O O Si O Si O O O O Si O O O O O Si O O Hf O O O O O O O O Hf Hf O Hf O O Hf O O O O O O O O O Hf Hf Hf Hf Hf Hf Hf O Hf O O O O O Hf Hf Hf Hf O O O Hf O O O Hf O O O Hf O O O O O Hf Hf O O O O Hf O Hf O O Ti O O O O O Ti Ti O Mo O O O O O Ti O Ti O O O O Ti O Mo O", "tags": "00101001100001000111111100000101000011100011011011010110011001000110111021122122111211212121211222121211122111121121221122221122221212211212122111111111111111111111111111", "positions_angstrom": [[4.132, 8.754, 5.744], [2.688, 8.373, 5.042], [0.654, 9.739, 11.823], [7.721, 10.191, 6.105], [4.179, 2.452, 15.633], [3.812, 10.216, 6.352], [1.936, 1.716, 5.862], [3.71, 3.558, 9.632], [4.481, 9.456, 11.694], [5.612, 3.394, 6.456], [0.353, 2.418, 7.952], [10.269, 0.332, 6.458], [8.254, 7.881, 8.28], [9.541, 2.732, 10.165], [8.756, 3.938, 7.714], [3.432, 5.638, 8.162], [9.342, 2.672, 8.546], [1.593, 2.201, 10.342], [6.43, 4.899, 16.194], [5.946, 3.422, 10.946], [4.169, 8.082, 10.961], [6.614, 4.127, 13.69], [4.639, 6.674, 14.689], [1.552, 6.23, 9.897], [0.407, 1.832, 6.414], [3.043, 1.366, 8.132], [9.001, 9.326, 8.262], [4.945, 4.82, 6.033], [0.233, 7.231, 5.364], [0.63, 8.31, 11.048], [9.237, 6.753, 5.802], [3.478, 8.008, 9.508], [8.638, 3.799, 6.088], [2.546, 6.866, 8.787], [3.883, 5.871, 6.607], [1.753, 7.31, 5.89], [1.34, 6.901, 11.359], [3.671, 0.343, 11.748], [3.999, 1.116, 10.397], [9.83, 2.774, 5.587], [2.514, 5.866, 5.712], [5.71, 3.415, 8.06], [0.282, 2.241, 12.66], [0.369, 1.748, 14.236], [7.04, 8.724, 5.886], [2.146, 10.352, 11.779], [0.777, 3.386, 17.92], [8.46, 1.379, 8.068], [5.283, 3.952, 9.521], [10.258, 0.322, 11.008], [4.424, 7.41, 6.632], [6.686, 6.444, 10.393], [5.634, 8.903, 5.082], [7.286, 5.102, 14.822], [0.165, 1.91, 11.063], [9.16, 6.843, 7.425], [8.917, 5.226, 5.374], [3.015, 2.096, 9.583], [7.896, 7.258, 9.71], [3.354, 1.25, 6.563], [6.888, 8.104, 7.408], [9.536, 0.96, 14.707], [7.098, 3.296, 5.791], [4.581, 2.198, 6.052], [8.854, 0.055, 7.218], [1.682, 0.887, 14.676], [5.619, 7.455, 11.021], [1.863, 7.658, 7.509], [5.814, 5.497, 9.409], [2.994, 7.231, 11.852], [6.128, 4.477, 12.192], [8.114, 7.74, 5.139], [9.492, 1.765, 23.686], [7.141, 1.55, 18.188], [5.668, 5.252, 19.799], [6.684, 1.763, 23.736], [9.493, 5.267, 23.684], [5.947, 10.442, 18.011], [1.754, 3.514, 21.924], [4.249, 8.764, 23.687], [5.646, 8.717, 19.831], [0.362, 8.6, 19.442], [1.935, 8.992, 18.222], [0.288, 10.512, 23.313], [8.433, 1.898, 19.874], [4.65, 3.438, 19.717], [4.244, 1.77, 23.682], [3.14, 5.159, 19.954], [8.121, 1.764, 22.213], [3.172, 1.76, 20.144], [4.285, 7.013, 21.727], [7.889, 9.601, 13.764], [9.499, 8.766, 23.686], [2.062, 7.403, 14.247], [7.593, 8.686, 16.307], [4.241, 5.267, 23.688], [6.682, 5.263, 23.737], [4.278, 3.521, 21.727], [7.069, 5.346, 18.298], [5.538, 7.014, 23.313], [7.134, 8.719, 18.304], [2.872, 5.265, 22.211], [9.821, 3.586, 19.58], [9.667, 6.985, 19.664], [4.444, 7.028, 19.556], [7.004, 3.514, 21.923], [0.29, 7.014, 23.308], [1.239, 8.838, 16.37], [8.379, 8.745, 20.07], [0.456, 1.879, 19.982], [8.433, 6.914, 18.12], [9.53, 3.513, 21.729], [2.163, 5.137, 18.054], [1.911, 1.752, 18.567], [8.12, 5.264, 22.212], [4.592, 10.463, 19.612], [9.532, 10.513, 21.729], [1.434, 5.265, 23.734], [8.453, 10.458, 18.171], [9.789, 10.541, 19.594], [1.433, 1.763, 23.74], [6.69, 8.766, 23.738], [7.007, 10.513, 21.921], [5.533, 3.514, 23.311], [0.357, 9.464, 13.365], [9.883, 7.343, 14.731], [7.008, 7.016, 21.926], [5.54, 10.512, 23.311], [1.757, 10.515, 21.924], [4.283, 10.511, 21.73], [0.698, 0.216, 18.158], [9.533, 7.016, 21.726], [0.421, 5.442, 19.348], [2.876, 8.765, 22.213], [2.87, 1.765, 22.214], [3.21, 10.618, 18.093], [3.378, 3.275, 18.107], [1.76, 7.016, 21.919], [2.789, 7.1, 18.236], [0.284, 3.513, 23.313], [3.454, 9.599, 14.813], [8.125, 8.764, 22.214], [1.44, 8.763, 23.736], [3.139, 8.843, 20.058], [4.126, 0.803, 14.721], [7.239, 6.622, 14.289], [0.728, 5.513, 16.358], [7.431, 1.784, 13.214], [0.415, 3.084, 15.16], [8.732, 3.872, 17.839], [1.664, 9.418, 14.757], [4.74, 3.829, 16.583], [8.829, 4.721, 15.167], [3.523, 6.122, 13.586], [7.478, 1.77, 16.181], [5.985, 3.425, 18.07], [2.545, 4.888, 14.281], [5.718, 1.689, 19.831], [8.384, 5.191, 20.078], [0.688, 6.242, 14.456], [4.064, 1.277, 12.981], [10.064, 4.075, 16.386], [3.665, 5.204, 16.687], [5.867, 7.012, 18.049], [0.725, 5.992, 12.51], [7.226, 5.542, 11.611], [8.158, 8.117, 14.771], [4.634, 5.162, 12.39], [7.63, 0.808, 14.552], [5.824, 0.306, 14.888]]}, "run_times": ["melt and quench of 2 cells with the learned potential PET-MAD, 64 runs (170 atoms): 2,052 to 5,872 s each on 4 vCPUs (AMD EPYC, Intel Xeon).", "r²SCAN relaxation, 127 runs (170 atoms): 117 to 719 s each on 16 vCPUs (AMD EPYC, Intel Xeon).", "HSE06 single point, 4 runs (170 atoms): 478 to 1,026 s each on 16 vCPUs (AMD EPYC, Intel Xeon)."]}